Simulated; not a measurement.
{"formula": "BaLa2WO7", "space_group": "P2_1/c", "property": "infrared spectrum", "method": {"name": "r²SCAN, from the harmonic vibrations at Γ and the Born charges", "program": "dft", "known_error": "In our tests of r²SCAN on 200 measured infrared and Raman lines of 41 crystals, half of the frequencies were within 1.6% and nine in ten within 7%, soft ones worst, but no intensity was compared with a measurement."}, "notes": ["By symmetry, the optical modes are 33Ag + 33Bg, seen in Raman spectra alone; and 32Au + 31Bu, seen in infrared spectra alone.", "Only a few kinds of bond are examined in naming a mode's motion, so it may also stretch others.", "The lines are at their harmonic, transverse frequencies. Stability away from Γ wasn't calculated. Intensities are areas, averaged over directions and for a mole of the formula as it's written. A relative one has the largest as 100, and is null where symmetry forbids the line. Brackets give the direction of the field that is absorbed. Only the main shares of the kinetic energy are given.", "The values leave out spin–orbit coupling.", "The remaining notes are on the crystal's structure and ground state.", "In a wide-gap oxide of Ti, V, Nb, Ta, Mo or W, the gap in r²SCAN is typically 0 to 15% below the measured edge of absorption, by our tests."], "values": {"infrared_active_lines": 63, "strongest_line_cm-1": 310, "its_intensity_km_per_mol": 1789, "total_intensity_km_per_mol": 12241, "highest_polar_longitudinal_frequency_cm-1": 791, "lines": [{"frequency_cm-1": 52, "symmetry": "Ag", "relative_intensity": null, "raman_active": true, "kinetic_energy": "Ba 48%, W 26%, La 16%"}, {"frequency_cm-1": 59, "symmetry": "Au (∥ b)", "relative_intensity": 2, "raman_active": false, "kinetic_energy": "Ba 46%, La 30%"}, {"frequency_cm-1": 60, "symmetry": "Bu (⊥ b)", "relative_intensity": 1, "raman_active": false, "kinetic_energy": "Ba 43%, La 32%, W 18%"}, {"frequency_cm-1": 65, "symmetry": "Bg", "relative_intensity": null, "raman_active": true, "kinetic_energy": "Ba 36%, W 30%, La 21%"}, {"frequency_cm-1": 67, "symmetry": "Ag", "relative_intensity": null, "raman_active": true, "kinetic_energy": "La 43%, W 33%, Ba 18%"}, {"frequency_cm-1": 70, "symmetry": "Bg", "relative_intensity": null, "raman_active": true, "kinetic_energy": "Ba 44%, O 26%, W 24%"}, {"frequency_cm-1": 78, "symmetry": "Au (∥ b)", "relative_intensity": 1, "raman_active": false, "kinetic_energy": "La 43%, Ba 42%"}, {"frequency_cm-1": 78, "symmetry": "Bu (⊥ b)", "relative_intensity": 0, "raman_active": false, "kinetic_energy": "Ba 57%, La 33%"}, {"frequency_cm-1": 79, "symmetry": "Bg", "relative_intensity": null, "raman_active": true, "kinetic_energy": "Ba 47%, La 28%, W 15%"}, {"frequency_cm-1": 84, "symmetry": "Bu (⊥ b)", "relative_intensity": 5, "raman_active": false, "kinetic_energy": "O 46%, W 22%, Ba 21%"}, {"frequency_cm-1": 88, "symmetry": "Ag", "relative_intensity": null, "raman_active": true, "kinetic_energy": "Ba 54%, O 22%, W 16%"}, {"frequency_cm-1": 89, "symmetry": "Au (∥ b)", "relative_intensity": 0, "raman_active": false, "kinetic_energy": "La 35%, Ba 32%, W 26%"}, {"frequency_cm-1": 96, "symmetry": "Au (∥ b)", "relative_intensity": 0, "raman_active": false, "kinetic_energy": "Ba 56%, La 36%"}, {"frequency_cm-1": 97, "symmetry": "Ag", "relative_intensity": null, "raman_active": true, "kinetic_energy": "Ba 53%, La 19%"}, {"frequency_cm-1": 100, "symmetry": "Bg", "relative_intensity": null, "raman_active": true, "kinetic_energy": "Ba 53%, La 31%"}, {"frequency_cm-1": 102, "symmetry": "Ag", "relative_intensity": null, "raman_active": true, "kinetic_energy": "La 67%"}, {"frequency_cm-1": 103, "symmetry": "Bu (⊥ b)", "relative_intensity": 0, "raman_active": false, "kinetic_energy": "La 51%, Ba 38%"}, {"frequency_cm-1": 103, "symmetry": "Bu (⊥ b)", "relative_intensity": 3, "raman_active": false, "kinetic_energy": "La 72%"}, {"frequency_cm-1": 106, "symmetry": "Bg", "relative_intensity": null, "raman_active": true, "kinetic_energy": "La 42%, Ba 31%"}, {"frequency_cm-1": 109, "symmetry": "Au (∥ b)", "relative_intensity": 0, "raman_active": false, "kinetic_energy": "La 43%, Ba 35%, W 15%"}, {"frequency_cm-1": 112, "symmetry": "Ag", "relative_intensity": null, "raman_active": true, "kinetic_energy": "La 76%"}, {"frequency_cm-1": 114, "symmetry": "Au (∥ b)", "relative_intensity": 1, "raman_active": false, "kinetic_energy": "La 69%"}, {"frequency_cm-1": 116, "symmetry": "Bg", "relative_intensity": null, "raman_active": true, "kinetic_energy": "La 83%"}, {"frequency_cm-1": 116, "symmetry": "Bu (⊥ b)", "relative_intensity": 7, "raman_active": false, "kinetic_energy": "La 70%"}, {"frequency_cm-1": 124, "symmetry": "Ag", "relative_intensity": null, "raman_active": true, "kinetic_energy": "La 53%, W 21%, Ba 19%"}, {"frequency_cm-1": 124, "symmetry": "Bu (⊥ b)", "relative_intensity": 8, "raman_active": false, "kinetic_energy": "O 42%, W 26%, Ba 20%"}, {"frequency_cm-1": 125, "symmetry": "Bg", "relative_intensity": null, "raman_active": true, "kinetic_energy": "O 50%, La 27%, W 20%"}, {"frequency_cm-1": 126, "symmetry": "Au (∥ b)", "relative_intensity": 25, "raman_active": false, "kinetic_energy": "La 51%, O 25%"}, {"frequency_cm-1": 128, "symmetry": "Ag", "relative_intensity": null, "raman_active": true, "kinetic_energy": "Ba 49%, La 33%"}, {"frequency_cm-1": 128, "symmetry": "Bg", "relative_intensity": null, "raman_active": true, "kinetic_energy": "La 51%, Ba 22%, W 18%"}, {"frequency_cm-1": 132, "symmetry": "Ag", "relative_intensity": null, "raman_active": true, "kinetic_energy": "La 76%, O 15%"}, {"frequency_cm-1": 133, "symmetry": "Bg", "relative_intensity": null, "raman_active": true, "kinetic_energy": "La 62%, O 22%"}, {"frequency_cm-1": 137, "symmetry": "Bu (⊥ b)", "relative_intensity": 19, "raman_active": false, "kinetic_energy": "La 51%, O 30%, W 17%"}, {"frequency_cm-1": 137, "symmetry": "Au (∥ b)", "relative_intensity": 7, "raman_active": false, "kinetic_energy": "La 33%, W 30%, O 28%"}, {"frequency_cm-1": 141, "symmetry": "Ag", "relative_intensity": null, "raman_active": true, "kinetic_energy": "La 46%, W 26%, O 24%"}, {"frequency_cm-1": 143, "symmetry": "Bg", "relative_intensity": null, "raman_active": true, "kinetic_energy": "La 55%, W 21%"}, {"frequency_cm-1": 147, "symmetry": "Bu (⊥ b)", "relative_intensity": 1, "raman_active": false, "kinetic_energy": "La 44%, O 31%"}, {"frequency_cm-1": 147, "symmetry": "Au (∥ b)", "relative_intensity": 0, "raman_active": false, "kinetic_energy": "W 47%, O 25%, La 18%", "motion": "shifts WO₆ groups"}, {"frequency_cm-1": 157, "symmetry": "Au (∥ b)", "relative_intensity": 1, "raman_active": false, "kinetic_energy": "La 64%, Ba 19%, O 15%"}, {"frequency_cm-1": 158, "symmetry": "Bu (⊥ b)", "relative_intensity": 15, "raman_active": false, "kinetic_energy": "O 32%, Ba 30%, La 24%"}, {"frequency_cm-1": 159, "symmetry": "Bg", "relative_intensity": null, "raman_active": true, "kinetic_energy": "O 56%, W 19%"}, {"frequency_cm-1": 162, "symmetry": "Ag", "relative_intensity": null, "raman_active": true, "kinetic_energy": "O 30%, W 29%, La 28%"}, {"frequency_cm-1": 165, "symmetry": "Bg", "relative_intensity": null, "raman_active": true, "kinetic_energy": "O 39%, La 35%, Ba 25%"}, {"frequency_cm-1": 172, "symmetry": "Bu (⊥ b)", "relative_intensity": 8, "raman_active": false, "kinetic_energy": "La 58%, O 35%"}, {"frequency_cm-1": 174, "symmetry": "Au (∥ b)", "relative_intensity": 0, "raman_active": false, "kinetic_energy": "La 80%"}, {"frequency_cm-1": 180, "symmetry": "Bu (⊥ b)", "relative_intensity": 18, "raman_active": false, "kinetic_energy": "O 56%, La 25%, W 17%"}, {"frequency_cm-1": 180, "symmetry": "Bg", "relative_intensity": null, "raman_active": true, "kinetic_energy": "La 47%, O 40%"}, {"frequency_cm-1": 181, "symmetry": "Ag", "relative_intensity": null, "raman_active": true, "kinetic_energy": "O 63%, La 23%", "motion": "turns WO₆ groups"}, {"frequency_cm-1": 185, "symmetry": "Au (∥ b)", "relative_intensity": 4, "raman_active": false, "kinetic_energy": "O 71%, La 21%", "motion": "turns WO₆ groups"}, {"frequency_cm-1": 195, "symmetry": "Bg", "relative_intensity": null, "raman_active": true, "kinetic_energy": "La 70%, W 18%"}, {"frequency_cm-1": 195, "symmetry": "Ag", "relative_intensity": null, "raman_active": true, "kinetic_energy": "O 80%, La 16%", "motion": "turns WO₆ groups"}, {"frequency_cm-1": 204, "symmetry": "Au (∥ b)", "relative_intensity": 1, "raman_active": false, "kinetic_energy": "O 89%", "motion": "turns WO₆ groups"}, {"frequency_cm-1": 205, "symmetry": "Ag", "relative_intensity": null, "raman_active": true, "kinetic_energy": "La 56%, O 38%"}, {"frequency_cm-1": 220, "symmetry": "Au (∥ b)", "relative_intensity": 1, "raman_active": false, "kinetic_energy": "O 88%", "motion": "turns WO₆ groups"}, {"frequency_cm-1": 226, "symmetry": "Ag", "relative_intensity": null, "raman_active": true, "kinetic_energy": "O 83%", "motion": "turns WO₆ groups"}, {"frequency_cm-1": 238, "symmetry": "Bg", "relative_intensity": null, "raman_active": true, "kinetic_energy": "O 90%", "motion": "turns WO₆ groups"}, {"frequency_cm-1": 241, "symmetry": "Bu (⊥ b)", "relative_intensity": 7, "raman_active": false, "kinetic_energy": "O 90%", "motion": "turns WO₆ groups"}, {"frequency_cm-1": 245, "symmetry": "Bg", "relative_intensity": null, "raman_active": true, "kinetic_energy": "O 96%", "motion": "bends WO₆ groups"}, {"frequency_cm-1": 246, "symmetry": "Ag", "relative_intensity": null, "raman_active": true, "kinetic_energy": "O 83%", "motion": "bends WO₆ groups"}, {"frequency_cm-1": 257, "symmetry": "Au (∥ b)", "relative_intensity": 4, "raman_active": false, "kinetic_energy": "O 94%", "motion": "bends WO₆ groups"}, {"frequency_cm-1": 259, "symmetry": "Bu (⊥ b)", "relative_intensity": 0, "raman_active": false, "kinetic_energy": "O 97%", "motion": "bends WO₆ groups"}, {"frequency_cm-1": 262, "symmetry": "Bg", "relative_intensity": null, "raman_active": true, "kinetic_energy": "O 97%", "motion": "bends WO₆ groups"}, {"frequency_cm-1": 264, "symmetry": "Ag", "relative_intensity": null, "raman_active": true, "kinetic_energy": "O 92%", "motion": "bends WO₆ groups"}, {"frequency_cm-1": 271, "symmetry": "Au (∥ b)", "relative_intensity": 12, "raman_active": false, "kinetic_energy": "O 90%", "motion": "bends WO₆ groups"}, {"frequency_cm-1": 272, "symmetry": "Ag", "relative_intensity": null, "raman_active": true, "kinetic_energy": "O 91%", "motion": "bends WO₆ groups"}, {"frequency_cm-1": 278, "symmetry": "Au (∥ b)", "relative_intensity": 59, "raman_active": false, "kinetic_energy": "O 79%, W 18%", "motion": "bends WO₆ groups"}, {"frequency_cm-1": 280, "symmetry": "Bu (⊥ b)", "relative_intensity": 0, "raman_active": false, "kinetic_energy": "O 91%", "motion": "bends WO₆ groups"}, {"frequency_cm-1": 282, "symmetry": "Bg", "relative_intensity": null, "raman_active": true, "kinetic_energy": "O 93%", "motion": "bends WO₆ groups"}, {"frequency_cm-1": 293, "symmetry": "Au (∥ b)", "relative_intensity": 29, "raman_active": false, "kinetic_energy": "O 88%", "motion": "bends WO₆ groups"}, {"frequency_cm-1": 296, "symmetry": "Ag", "relative_intensity": null, "raman_active": true, "kinetic_energy": "O 71%, W 26%", "motion": "bends WO₆ groups"}, {"frequency_cm-1": 301, "symmetry": "Bu (⊥ b)", "relative_intensity": 58, "raman_active": false, "kinetic_energy": "O 78%, W 16%", "motion": "bends WO₆ groups"}, {"frequency_cm-1": 306, "symmetry": "Bu (⊥ b)", "relative_intensity": 26, "raman_active": false, "kinetic_energy": "O 89%", "motion": "stretches La–O"}, {"frequency_cm-1": 310, "symmetry": "Bu (⊥ b)", "relative_intensity": 100, "raman_active": false, "kinetic_energy": "O 71%, W 27%", "motion": "bends WO₆ groups"}, {"frequency_cm-1": 314, "symmetry": "Ag", "relative_intensity": null, "raman_active": true, "kinetic_energy": "O 98%", "motion": "stretches La–O"}, {"frequency_cm-1": 315, "symmetry": "Bg", "relative_intensity": null, "raman_active": true, "kinetic_energy": "O 86%", "motion": "stretches La–O"}, {"frequency_cm-1": 318, "symmetry": "Au (∥ b)", "relative_intensity": 6, "raman_active": false, "kinetic_energy": "O 90%", "motion": "stretches La–O"}, {"frequency_cm-1": 324, "symmetry": "Bu (⊥ b)", "relative_intensity": 32, "raman_active": false, "kinetic_energy": "O 89%", "motion": "stretches La–O"}, {"frequency_cm-1": 330, "symmetry": "Bg", "relative_intensity": null, "raman_active": true, "kinetic_energy": "O 85%", "motion": "bends WO₆ groups"}, {"frequency_cm-1": 331, "symmetry": "Bg", "relative_intensity": null, "raman_active": true, "kinetic_energy": "O 71%, W 24%", "motion": "bends WO₆ groups"}, {"frequency_cm-1": 339, "symmetry": "Au (∥ b)", "relative_intensity": 5, "raman_active": false, "kinetic_energy": "O 87%", "motion": "stretches La–O"}, {"frequency_cm-1": 340, "symmetry": "Bu (⊥ b)", "relative_intensity": 3, "raman_active": false, "kinetic_energy": "O 73%, W 20%", "motion": "bends WO₆ groups"}, {"frequency_cm-1": 347, "symmetry": "Au (∥ b)", "relative_intensity": 6, "raman_active": false, "kinetic_energy": "O 90%", "motion": "bends WO₆ groups"}, {"frequency_cm-1": 351, "symmetry": "Ag", "relative_intensity": null, "raman_active": true, "kinetic_energy": "O 94%", "motion": "stretches La–O"}, {"frequency_cm-1": 362, "symmetry": "Bg", "relative_intensity": null, "raman_active": true, "kinetic_energy": "O 98%", "motion": "stretches La–O"}, {"frequency_cm-1": 369, "symmetry": "Ag", "relative_intensity": null, "raman_active": true, "kinetic_energy": "O 84%", "motion": "bends WO₆ groups"}, {"frequency_cm-1": 374, "symmetry": "Bu (⊥ b)", "relative_intensity": 6, "raman_active": false, "kinetic_energy": "O 95%", "motion": "stretches La–O"}, {"frequency_cm-1": 386, "symmetry": "Bu (⊥ b)", "relative_intensity": 1, "raman_active": false, "kinetic_energy": "O 97%", "motion": "bends WO₆ groups"}, {"frequency_cm-1": 402, "symmetry": "Au (∥ b)", "relative_intensity": 2, "raman_active": false, "kinetic_energy": "O 98%", "motion": "bends WO₆ groups"}, {"frequency_cm-1": 409, "symmetry": "Ag", "relative_intensity": null, "raman_active": true, "kinetic_energy": "O 100%", "motion": "bends WO₆ groups"}, {"frequency_cm-1": 412, "symmetry": "Au (∥ b)", "relative_intensity": 0, "raman_active": false, "kinetic_energy": "O 99%", "motion": "bends WO₆ groups"}, {"frequency_cm-1": 416, "symmetry": "Bg", "relative_intensity": null, "raman_active": true, "kinetic_energy": "O 96%", "motion": "bends WO₆ groups"}, {"frequency_cm-1": 419, "symmetry": "Ag", "relative_intensity": null, "raman_active": true, "kinetic_energy": "O 97%", "motion": "bends WO₆ groups"}, {"frequency_cm-1": 426, "symmetry": "Bu (⊥ b)", "relative_intensity": 1, "raman_active": false, "kinetic_energy": "O 99%", "motion": "bends WO₆ groups"}, {"frequency_cm-1": 427, "symmetry": "Bg", "relative_intensity": null, "raman_active": true, "kinetic_energy": "O 99%", "motion": "bends WO₆ groups"}, {"frequency_cm-1": 429, "symmetry": "Ag", "relative_intensity": null, "raman_active": true, "kinetic_energy": "O 93%", "motion": "bends WO₆ groups"}, {"frequency_cm-1": 430, "symmetry": "Au (∥ b)", "relative_intensity": 5, "raman_active": false, "kinetic_energy": "O 97%", "motion": "bends WO₆ groups"}, {"frequency_cm-1": 437, "symmetry": "Ag", "relative_intensity": null, "raman_active": true, "kinetic_energy": "O 99%", "motion": "bends WO₆ groups"}, {"frequency_cm-1": 439, "symmetry": "Bg", "relative_intensity": null, "raman_active": true, "kinetic_energy": "O 97%", "motion": "bends WO₆ groups"}, {"frequency_cm-1": 452, "symmetry": "Bu (⊥ b)", "relative_intensity": 2, "raman_active": false, "kinetic_energy": "O 99%", "motion": "bends WO₆ groups"}, {"frequency_cm-1": 461, "symmetry": "Au (∥ b)", "relative_intensity": 0, "raman_active": false, "kinetic_energy": "O 99%", "motion": "bends WO₆ groups"}, {"frequency_cm-1": 464, "symmetry": "Au (∥ b)", "relative_intensity": 2, "raman_active": false, "kinetic_energy": "O 98%", "motion": "stretches La–O"}, {"frequency_cm-1": 478, "symmetry": "Bg", "relative_intensity": null, "raman_active": true, "kinetic_energy": "O 98%", "motion": "bends WO₆ groups"}, {"frequency_cm-1": 488, "symmetry": "Ag", "relative_intensity": null, "raman_active": true, "kinetic_energy": "O 99%", "motion": "stretches La–O"}, {"frequency_cm-1": 495, "symmetry": "Bg", "relative_intensity": null, "raman_active": true, "kinetic_energy": "O 97%", "motion": "stretches La–O"}, {"frequency_cm-1": 506, "symmetry": "Bu (⊥ b)", "relative_intensity": 7, "raman_active": false, "kinetic_energy": "O 97%", "motion": "stretches La–O"}, {"frequency_cm-1": 523, "symmetry": "Bu (⊥ b)", "relative_intensity": 30, "raman_active": false, "kinetic_energy": "O 99%", "motion": "stretches W–O antisymmetrically"}, {"frequency_cm-1": 528, "symmetry": "Bg", "relative_intensity": null, "raman_active": true, "kinetic_energy": "O 98%", "motion": "stretches W–O antisymmetrically"}, {"frequency_cm-1": 529, "symmetry": "Au (∥ b)", "relative_intensity": 11, "raman_active": false, "kinetic_energy": "O 100%", "motion": "stretches W–O antisymmetrically"}, {"frequency_cm-1": 529, "symmetry": "Bu (⊥ b)", "relative_intensity": 6, "raman_active": false, "kinetic_energy": "O 99%", "motion": "stretches W–O antisymmetrically"}, {"frequency_cm-1": 529, "symmetry": "Ag", "relative_intensity": null, "raman_active": true, "kinetic_energy": "O 97%", "motion": "stretches W–O antisymmetrically"}, {"frequency_cm-1": 532, "symmetry": "Bg", "relative_intensity": null, "raman_active": true, "kinetic_energy": "O 98%", "motion": "stretches W–O antisymmetrically"}, {"frequency_cm-1": 537, "symmetry": "Ag", "relative_intensity": null, "raman_active": true, "kinetic_energy": "O 98%", "motion": "stretches W–O antisymmetrically"}, {"frequency_cm-1": 541, "symmetry": "Au (∥ b)", "relative_intensity": 41, "raman_active": false, "kinetic_energy": "O 96%", "motion": "stretches W–O antisymmetrically"}, {"frequency_cm-1": 544, "symmetry": "Ag", "relative_intensity": null, "raman_active": true, "kinetic_energy": "O 98%", "motion": "stretches W–O antisymmetrically"}, {"frequency_cm-1": 548, "symmetry": "Bu (⊥ b)", "relative_intensity": 39, "raman_active": false, "kinetic_energy": "O 97%", "motion": "stretches W–O antisymmetrically"}, {"frequency_cm-1": 550, "symmetry": "Bg", "relative_intensity": null, "raman_active": true, "kinetic_energy": "O 96%", "motion": "stretches W–O antisymmetrically"}, {"frequency_cm-1": 562, "symmetry": "Au (∥ b)", "relative_intensity": 5, "raman_active": false, "kinetic_energy": "O 96%", "motion": "stretches W–O antisymmetrically"}, {"frequency_cm-1": 584, "symmetry": "Ag", "relative_intensity": null, "raman_active": true, "kinetic_energy": "O 94%", "motion": "stretches W–O antisymmetrically"}, {"frequency_cm-1": 586, "symmetry": "Au (∥ b)", "relative_intensity": 0, "raman_active": false, "kinetic_energy": "O 93%", "motion": "stretches W–O antisymmetrically"}, {"frequency_cm-1": 589, "symmetry": "Bu (⊥ b)", "relative_intensity": 32, "raman_active": false, "kinetic_energy": "O 95%", "motion": "stretches W–O antisymmetrically"}, {"frequency_cm-1": 601, "symmetry": "Ag", "relative_intensity": null, "raman_active": true, "kinetic_energy": "O 94%", "motion": "stretches W–O antisymmetrically"}, {"frequency_cm-1": 618, "symmetry": "Bg", "relative_intensity": null, "raman_active": true, "kinetic_energy": "O 96%", "motion": "stretches W–O antisymmetrically"}, {"frequency_cm-1": 661, "symmetry": "Au (∥ b)", "relative_intensity": 0, "raman_active": false, "kinetic_energy": "O 92%", "motion": "stretches W–O antisymmetrically"}, {"frequency_cm-1": 662, "symmetry": "Bu (⊥ b)", "relative_intensity": 10, "raman_active": false, "kinetic_energy": "O 98%", "motion": "stretches W–O antisymmetrically"}, {"frequency_cm-1": 685, "symmetry": "Bg", "relative_intensity": null, "raman_active": true, "kinetic_energy": "O 93%", "motion": "stretches W–O antisymmetrically"}, {"frequency_cm-1": 783, "symmetry": "Bu (⊥ b)", "relative_intensity": 2, "raman_active": false, "kinetic_energy": "O 100%", "motion": "stretches W–O symmetrically"}, {"frequency_cm-1": 786, "symmetry": "Bg", "relative_intensity": null, "raman_active": true, "kinetic_energy": "O 99%", "motion": "stretches W–O symmetrically"}, {"frequency_cm-1": 788, "symmetry": "Ag", "relative_intensity": null, "raman_active": true, "kinetic_energy": "O 100%", "motion": "stretches W–O symmetrically"}, {"frequency_cm-1": 791, "symmetry": "Au (∥ b)", "relative_intensity": 0, "raman_active": false, "kinetic_energy": "O 100%", "motion": "stretches W–O symmetrically"}]}, "structure": {"cell": {"a": 8.906, "b": 5.84, "c": 12.881, "beta": 105.07}, "sites": [["Ba", "4e", 0.0176, 0.0174, 0.3654], ["La", "4e", 0.3042, 0.5127, 0.4162], ["La", "4e", 0.4333, 0.0176, 0.6319], ["W", "4e", 0.2182, 0.0264, 0.1616], ["O", "4e", 0.0045, 0.0263, 0.1572], ["O", "4e", 0.1931, 0.2383, 0.0418], ["O", "4e", 0.2051, 0.7305, 0.5692], ["O", "4e", 0.2423, 0.189, 0.7479], ["O", "4e", 0.2648, 0.6457, 0.7927], ["O", "4e", 0.4425, 0.0471, 0.1784], ["O", "4e", 0.4949, 0.2381, 0.4901]], "relaxed_in": "r²SCAN", "starting_structure": "a calculated one from the Materials Project"}, "ground_state": {"method": "r²SCAN", "program": "dft", "energy_above_hull_meV_per_atom": 0, "magnetic_order": "none"}, "notes_on_the_results": {"notes": ["The Born charges, as means over directions and each element's atoms, are 2.90 for Ba, 4.34 for La, 7.04 for W and −2.66 for O. A line's dipole needn't follow from the mean Born charges, since their principal values run from 3.50 to 5.20 for La and from −4.53 to −1.47 for O.", "The remaining notes are on the crystal's structure and ground state.", "The crystal's relaxation began in space group Pc with 44 atoms in the primitive cell, and ended within 0.03 Å of the higher symmetry of space group P2_1/c."]}, "run_times": {"this_property": ["r²SCAN DFPT Γ-point phonons, permittivity and Born charges with their ground state (44 atoms, 18 k-points, further k-points of its own for the field's response): 5.8 min on 16 vCPUs (Intel Xeon)."]}}